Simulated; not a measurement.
{"formula": "MgCd4S5", "space_group": "I-4", "property": "point defect", "of": {"defect": "S vacancy", "site": ["S", "2c", 0, 0.5, 0.25]}, "method": {"name": "HSE06 supercell at one k-point, with the atoms held where r²SCAN+rVV10 left them after a search in PBEsol, and corrected for its size", "program": "VASP 6.6.1, with our DFT code for the band gap and the permittivities, and pydefect 0.10.1 for the correction", "known_error": "Seven anion vacancies' levels were 0.5 eV from measured ones on average."}, "notes": ["The remaining notes are on the crystal's structure and ground state.", "The gap in r²SCAN+rVV10 is typically 20 to 30% too narrow, by our tests."], "caution": "Some of these results are doubtful; see the notes after them.", "structure": {"cell": {"a": 9.181, "c": 5.81}, "sites": [["Mg", "2a", 0, 0, 0], ["Cd", "8g", 0.1005, 0.2981, 0.5008], ["S", "2c", 0, 0.5, 0.25], ["S", "8g", 0.0966, 0.8053, 0.7585]], "relaxed_in": "r²SCAN+rVV10", "starting_structure": "a calculated one, made by putting other elements into a structure from the Materials Project or the Crystallography Open Database and relaxing it with the learned potential PET-OMat"}, "values": {"host_band_gap_eV": 2.58, "stable_charges": [2, 0], "transition_levels": [{"charges": "+2/0", "above_valence_band_eV": 1.48, "below_conduction_band_eV": 1.11}]}, "ground_state": {"method": "r²SCAN+rVV10", "program": "our DFT code", "energy_above_hull_meV_per_atom": 14, "magnetic_order": "none"}, "notes_on_the_results": {"notes": ["Charges from +2 to −2 were calculated, in a supercell of 50 atoms whose images lie 10.9 Å apart. There, at one mean-value k-point, away from Γ, VASP relaxed 14 defect structures with PBEsol, and then, with r²SCAN+rVV10, the best at each charge that the defect held. A relaxation stops, often at its first step in the second functional, once it is predicted to gain under 4 meV more in the first or 8 meV in the second, and that gain is counted. One that runs out of steps may have up to 50 meV left. The size correction (after Kumagai and Oba) uses a static permittivity of 8.2. Of two sites it is on the one that is lowest at a charge of +2, by 0.22 eV in PBEsol. Its other charges were started only there, and on another site its levels may differ.", "VASP then ran HSE06 on four of the defect's structures and on the perfect cell, with the atoms held. Those are the states that were stable in r²SCAN or might become so, and the hybrid hasn't tested any other charge. The valence-band top is the perfect cell's highest level, moved by r²SCAN's step from its k-point to the true top, and the gap of 2.6 eV is HSE06's by our DFT code.", "As the Fermi level rises through the gap, the defect's charge goes from +2 to 0. (+2/0) lies 1.48 eV above the valence-band top and 1.11 eV below the conduction-band bottom. It takes more than one electron at once (negative U), and there the charge +1 lies 0.44 eV higher. No negative state was found to be stable in the gap (though the crossing (0/−1) lies only 0.33 eV inside the conduction band).", "Counting from the valence-band top, the study from r²SCAN+rVV10's energies, in the same gap, has (+2/0) at 1.25 eV.", "At a charge of +2, its 4 nearest Cd (at first 2.53 Å away) move about 0.6 Å outwards. At a charge of 0, its 4 nearest Cd (at first 2.53 Å away) move by 0.2 to 0.6 Å inwards.", "HSE06 often makes so wide a gap too narrow, by a few tenths of an eV or, in the widest, by over 2 eV, so levels may lie further from one edge or both than is given, and one just inside the true gap may be missed."]}, "run_times": {"this_property": ["Our DFT code, r²SCAN single point, 2 runs (10 atoms): 8 s (45 k-points) and 16 s (160 k-points) on 4 vCPUs (AMD EPYC).", "Our DFT code, r²SCAN single point with band energies, 2 runs (10 atoms, 45 k-points): 8 s (bands at 3 k-points) and 15 s (bands at 42 k-points) on 4 vCPUs (AMD EPYC).", "Our DFT code, HSE06 single point (10 atoms, 45 k-points): 36 s on 16 vCPUs (AMD EPYC).", "Our DFT code, r²SCAN single point with band energies (10 atoms, 5×5×5 k-mesh, bands at 4 k-points): 12 s on 4 vCPUs (AMD EPYC).", "Our DFT code, r²SCAN DFPT Γ-point phonons, permittivity and Born charges with their ground state (10 atoms, 81 k-points, further k-points of its own for the field's response): 50 s on 16 vCPUs (AMD EPYC).", "pydefect, finite-size charge corrections, 18 runs: 2 to 3 s each on 4 vCPUs (AMD EPYC), summing to 49 s.", "Its runs, timed or not, include those on the perfect crystal, and the semilocal search for the defect's structures."]}}